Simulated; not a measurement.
{"material": "amorphous SiO₂/largely crystalline HfO₂ with an oxide layer of 50% Ge and 50% Ti", "family": "dipole layers between amorphous silica and largely crystalline hafnia", "design": {"dopant": "Ge", "codopant": "Ti", "share": 50}, "added_cations_1e14_per_cm2": {"Ge": 3.63, "Ti": 3.63}, "method": "Learned potentials made this structure. NEP89 quenched the two films, and PET-MAD relaxed them, and then, with every mass set to 25 u, melted the middle of the stack at 5000 K, held it at 3200 K for 4.5 ps, cooled it to 1400 K in 9 ps and then to 100 K, and relaxed it. r²SCAN at 500 eV (PAW, Γ point, dipole correction) then relaxed it for up to 12 steps, towards 0.12 eV/Å. Atoms tagged 0 stayed where the potentials put them, and those tagged 2 moved as one body. The undoped stacks' and crystalline oxides' values were calculated beforehand in the DFT code, with the same PAW files. A threshold shift is the vacuum step of a blank, which is the same stack with a layer of HfO₂, less this stack's.", "check_against_measurements": "This method missed its check: for six elements, differences between mean shifts were 0.32 V off, where 0.25 was allowed and predicting no change gives 0.44. That supports a large change's direction, and not its size. The other quantities are unchecked. No measured shift was compared for Ge. Measured with Ti alone, in other stacks: about +0.25 V for 1 nm of its oxide (Maeng et al., Applied Physics Letters 96, 082905, 2010).", "limits": "There is no silicon channel, gate metal or fixed charge, and the layer was put at the interface by hand. The potentials have no explicit long-range electrostatics. PET-MAD's energies favour large dipoles more than r²SCAN's do, so it probably exaggerates differences between layers. The slab's free faces can set its gap. The melt's height is fixed by an assumed volume for each oxide, which the added thickness mostly repeats.", "note": "This is one small glass. Its step scatters from glass to glass by 0.6 to 1.2 V, depending on the layer, so only the mean of many is a prediction. A state's shares are as the DFT code divides it among the atoms, and another division would give other shares.", "zero_of_the_shifts": "The blank only adds HfO₂ to HfO₂, which should shift nothing, yet its vacuum step lies 0.26 ± 0.05 V from that of the stack with no layer, for an unknown cause. So the zero of these shifts is unsure by about that much, and those from the blank were mostly more negative than the measured ones. This layer's mean shift is negative from the blank and positive from the stack with no layer, so the calculation doesn't show which way it moves a threshold.", "threshold_shift_of_all_cells_V": {"mean": -0.12, "standard_error": 0.07, "cells": 124, "mean_from_the_stack_with_no_layer": 0.134}, "r2SCAN": {"vacuum_step_hafnia_less_silica_eV": -1.742, "slab_gap_eV": 3.214, "highest_filled_state_shares": {"O": 0.95, "Si": 0.0, "Hf": 0.05, "Ge": 0.0, "Ti": 0.0}, "lowest_empty_state_shares": {"O": 0.21, "Si": 0.0, "Hf": 0.03, "Ge": 0.03, "Ti": 0.74}, "threshold_shift_V": 0.571, "largest_force_left_eV_per_angstrom": 0.102, "dopants": {"Ge": {"effective_coordination_number": 4.36, "oxygen_bond_angstrom": 1.794, "share_of_its_oxygens_on_Si": 0.21, "share_of_its_oxygens_on_Hf": 0.5}, "Ti": {"effective_coordination_number": 3.97, "oxygen_bond_angstrom": 1.843, "share_of_its_oxygens_on_Si": 0.31, "share_of_its_oxygens_on_Hf": 0.56}}, "Si_O_Si_bridges": 44, "oxygens_on_one_Si": 8, "O_O_bonds": 0}, "structure_from_the_learned_potentials": {"cell_angstrom": [10.5, 10.5, 29.0], "elements": "O O O O O Si Si O O O O O O O Si O O Si O O O Si Si Si Si O O Si O O O Si O Si O O O O O O O Si O O O Si O Si O O Si Si O O Si O Si O O Si Si O O O Si O Si O O Si O Si Hf Hf Hf Hf Hf O O O O Hf O O Hf O Hf Hf Hf O O O O Hf O Hf O O O O O O O O O O O O O O O Hf Hf O Hf O Hf O O O Hf O Hf O O O O Hf O Hf O Hf Hf Hf O O O O O O O O O Hf Ge Ge O O O O O Ti O O O O O O Ti Ge Ti O Ge O O O O Ti", "tags": "111011110011111000011110100010110000011011011000010000010010110001100001212121212122212122111222111222212211211212212212111122111111212212212211111111111111111111111111", "positions_angstrom": [[6.789, 1.491, 16.895], [2.228, 7.411, 10.412], [2.377, 4.802, 10.026], [6.349, 4.383, 5.79], [6.84, 9.002, 9.266], [2.821, 6.024, 11.04], [0.557, 5.522, 12.962], [4.434, 6.263, 11.158], [3.03, 7.819, 6.142], [0.044, 4.913, 8.52], [0.17, 0.333, 9.889], [7.97, 2.968, 12.124], [7.317, 10.042, 11.751], [6.704, 5.031, 11.398], [3.42, 0.804, 10.964], [4.617, 9.996, 6.311], [5.6, 1.878, 5.796], [1.66, 4.864, 8.577], [2.139, 3.711, 7.544], [2.134, 5.596, 12.459], [6.957, 7.566, 11.409], [6.544, 3.452, 11.584], [2.473, 8.71, 9.464], [7.954, 4.515, 6.054], [6.034, 6.347, 10.819], [3.749, 8.804, 8.491], [10.024, 2.492, 7.476], [2.183, 3.877, 5.924], [6.134, 2.789, 10.18], [4.959, 3.397, 7.87], [2.085, 1.419, 11.631], [9.449, 3.134, 11.536], [3.728, 3.622, 5.494], [8.817, 10.15, 6.19], [9.662, 0.844, 5.459], [1.021, 2.878, 5.328], [1.15, 9.013, 8.489], [5.558, 3.102, 12.811], [6.29, 6.416, 9.22], [2.187, 6.271, 7.982], [10.259, 4.394, 12.128], [5.945, 3.395, 14.362], [5.723, 0.973, 8.269], [9.205, 8.757, 10.088], [2.85, 9.863, 10.51], [6.803, 7.678, 8.341], [1.872, 5.429, 5.515], [10.202, 9.527, 8.973], [5.679, 7.827, 7.172], [4.72, 0.624, 11.903], [5.149, 3.364, 6.242], [10.038, 2.383, 5.848], [9.385, 9.998, 7.692], [8.171, 4.303, 7.67], [5.798, 0.552, 6.687], [3.773, 1.801, 9.733], [9.48, 3.697, 8.418], [8.848, 3.365, 5.308], [10.137, 1.782, 11.999], [4.233, 8.568, 6.977], [7.656, 8.863, 10.677], [9.255, 3.208, 9.922], [7.244, 10.468, 6.307], [8.555, 5.945, 5.538], [9.135, 7.288, 6.257], [0.307, 5.333, 14.597], [5.142, 2.271, 9.027], [8.223, 7.359, 7.616], [0.26, 7.228, 6.435], [1.817, 6.752, 6.47], [8.934, 8.699, 5.456], [0.635, 0.686, 11.412], [0.833, 1.372, 23.256], [4.852, 4.877, 19.54], [3.428, 3.122, 22.171], [10.171, 8.328, 19.623], [8.676, 6.622, 22.148], [3.644, 3.09, 19.997], [2.311, 4.871, 21.875], [3.565, 6.467, 19.943], [7.556, 4.873, 21.863], [2.275, 3.183, 18.164], [4.798, 3.126, 23.644], [7.24, 10.116, 23.681], [6.092, 1.37, 23.267], [9.528, 1.502, 14.986], [3.428, 6.624, 22.168], [7.594, 3.156, 17.968], [8.674, 10.122, 22.147], [1.985, 3.12, 23.692], [8.988, 4.807, 17.899], [0.997, 5.037, 17.687], [9.752, 8.647, 14.656], [6.093, 4.872, 23.264], [10.043, 3.122, 23.623], [0.837, 4.869, 23.258], [9.375, 10.194, 19.984], [6.049, 5.002, 14.475], [8.327, 6.336, 16.03], [4.838, 1.378, 21.685], [4.838, 8.372, 21.684], [7.242, 6.622, 23.678], [1.983, 6.622, 23.684], [0.885, 6.553, 19.75], [7.557, 8.371, 21.86], [10.085, 1.375, 21.666], [6.139, 3.075, 19.266], [0.941, 3.304, 19.687], [10.086, 8.376, 21.668], [6.416, 7.692, 17.394], [1.426, 8.824, 18.991], [6.094, 8.369, 23.262], [3.847, 8.635, 15.241], [7.241, 3.123, 23.68], [0.837, 8.373, 23.255], [0.238, 7.36, 16.803], [3.426, 10.125, 22.167], [4.797, 10.125, 23.639], [1.423, 1.147, 18.689], [1.982, 10.123, 23.688], [2.587, 10.108, 18.036], [8.929, 6.629, 19.962], [4.971, 1.341, 19.639], [8.813, 8.461, 17.989], [10.044, 6.623, 23.622], [4.797, 6.624, 23.644], [1.343, 2.54, 16.458], [7.665, 6.474, 18.32], [3.092, 8.233, 17.227], [2.362, 6.671, 18.35], [4.741, 2.706, 15.23], [10.276, 4.898, 19.527], [8.674, 3.123, 22.148], [10.199, 1.524, 19.604], [2.31, 1.374, 21.873], [10.085, 4.87, 21.67], [8.824, 3.118, 19.91], [2.312, 8.376, 21.874], [4.836, 4.877, 21.685], [0.45, 10.196, 16.758], [10.041, 10.128, 23.621], [7.556, 1.371, 21.869], [4.735, 6.904, 15.568], [6.882, 9.637, 17.6], [7.784, 1.237, 15.292], [0.037, 1.419, 16.401], [5.033, 8.982, 13.636], [6.456, 4.883, 17.322], [6.448, 0.101, 19.247], [0.0, 6.985, 12.576], [9.361, 1.885, 17.721], [4.614, 1.126, 16.123], [2.152, 8.283, 14.271], [3.619, 10.332, 19.784], [6.396, 6.05, 19.688], [0.541, 9.867, 12.324], [7.408, 2.988, 14.991], [3.104, 0.135, 15.859], [6.276, 6.102, 15.848], [9.734, 8.903, 16.366], [10.087, 5.742, 16.236], [6.484, 0.686, 14.209], [5.908, 10.224, 12.829], [3.927, 1.634, 17.794], [3.494, 4.857, 17.974], [5.313, 9.876, 16.418], [8.247, 10.063, 16.163], [0.577, 8.475, 13.441]]}, "structure_after_r2SCAN": {"cell_angstrom": [10.5, 10.5, 29.0], "elements": "O O O O O Si Si O O O O O O O Si O O Si O O O Si Si Si Si O O Si O O O Si O Si O O O O O O O Si O O O Si O Si O O Si Si O O Si O Si O O Si Si O O O Si O Si O O Si O Si Hf Hf Hf Hf Hf O O O O Hf O O Hf O Hf Hf Hf O O O O Hf O Hf O O O O O O O O O O O O O O O Hf Hf O Hf O Hf O O O Hf O Hf O O O O Hf O Hf O Hf Hf Hf O O O O O O O O O Hf Ge Ge O O O O O Ti O O O O O O Ti Ge Ti O Ge O O O O Ti", "tags": "111011110011111000011110100010110000011011011000010000010010110001100001212121212122212122111222111222212211211212212212111122111111212212212211111111111111111111111111", "positions_angstrom": [[6.551, 1.615, 16.742], [2.256, 7.42, 10.408], [2.384, 4.805, 10.024], [6.349, 4.383, 5.79], [6.841, 9.004, 9.259], [2.822, 6.027, 11.038], [0.485, 5.595, 12.87], [4.439, 6.245, 11.184], [3.03, 7.819, 6.142], [0.044, 4.913, 8.52], [0.152, 0.38, 9.827], [7.928, 2.972, 12.138], [7.304, 10.07, 11.718], [6.744, 5.039, 11.343], [3.377, 0.844, 10.883], [4.617, 9.996, 6.311], [5.6, 1.878, 5.796], [1.66, 4.864, 8.577], [2.139, 3.711, 7.544], [2.081, 5.633, 12.442], [6.947, 7.583, 11.411], [6.527, 3.471, 11.543], [2.471, 8.716, 9.455], [7.954, 4.515, 6.054], [6.034, 6.356, 10.817], [3.749, 8.804, 8.491], [10.024, 2.492, 7.476], [2.183, 3.877, 5.924], [6.122, 2.78, 10.159], [4.959, 3.397, 7.87], [2.059, 1.48, 11.556], [9.399, 3.155, 11.522], [3.728, 3.622, 5.494], [8.817, 10.15, 6.19], [9.662, 0.844, 5.459], [1.021, 2.878, 5.328], [1.15, 9.013, 8.489], [5.475, 3.188, 12.724], [6.267, 6.432, 9.22], [2.187, 6.271, 7.982], [10.203, 4.434, 12.076], [5.763, 3.609, 14.26], [5.723, 0.973, 8.269], [9.209, 8.772, 10.097], [2.813, 9.889, 10.487], [6.803, 7.678, 8.341], [1.872, 5.429, 5.515], [10.202, 9.527, 8.973], [5.679, 7.827, 7.172], [4.705, 0.689, 11.773], [5.149, 3.364, 6.242], [10.038, 2.383, 5.848], [9.385, 9.998, 7.692], [8.171, 4.303, 7.67], [5.798, 0.552, 6.687], [3.723, 1.825, 9.646], [9.48, 3.697, 8.418], [8.848, 3.365, 5.308], [10.119, 1.82, 11.969], [4.233, 8.568, 6.977], [7.655, 8.874, 10.667], [9.201, 3.21, 9.912], [7.244, 10.468, 6.307], [8.555, 5.945, 5.538], [9.135, 7.288, 6.257], [0.164, 5.48, 14.496], [5.128, 2.269, 9.009], [8.223, 7.359, 7.616], [0.26, 7.228, 6.435], [1.817, 6.752, 6.47], [8.934, 8.699, 5.456], [0.611, 0.749, 11.34], [0.46, 1.633, 23.024], [4.484, 5.114, 19.329], [3.055, 3.383, 21.94], [9.864, 8.57, 19.409], [8.303, 6.883, 21.916], [3.294, 3.336, 19.772], [1.938, 5.131, 21.644], [3.212, 6.714, 19.724], [7.184, 5.134, 21.632], [1.957, 3.432, 17.972], [4.426, 3.387, 23.413], [6.868, 10.377, 23.45], [5.72, 1.631, 23.036], [9.317, 1.723, 14.748], [3.056, 6.884, 21.937], [7.265, 3.414, 17.631], [8.301, 10.382, 21.915], [1.612, 3.38, 23.461], [8.695, 5.061, 17.658], [0.692, 5.238, 17.506], [9.556, 8.767, 14.463], [5.72, 5.132, 23.033], [9.67, 3.382, 23.391], [0.464, 5.13, 23.026], [9.03, 10.442, 19.735], [5.882, 5.219, 14.197], [8.127, 6.61, 15.79], [4.465, 1.639, 21.454], [4.466, 8.633, 21.453], [6.869, 6.883, 23.447], [1.611, 6.883, 23.453], [0.545, 6.789, 19.536], [7.184, 8.632, 21.629], [9.712, 1.636, 21.435], [5.771, 3.326, 18.908], [0.595, 3.535, 19.483], [9.713, 8.637, 21.436], [6.188, 7.979, 17.142], [1.131, 9.04, 18.77], [5.722, 8.63, 23.031], [3.673, 8.811, 15.111], [6.868, 3.384, 23.449], [0.464, 8.634, 23.024], [0.048, 7.565, 16.639], [3.053, 10.386, 21.936], [4.424, 10.386, 23.408], [1.079, 1.378, 18.474], [1.61, 10.383, 23.457], [2.276, 10.349, 17.826], [8.581, 6.892, 19.735], [4.664, 1.579, 19.419], [8.582, 8.695, 17.749], [9.671, 6.884, 23.391], [4.424, 6.884, 23.413], [1.137, 2.749, 16.233], [7.351, 6.714, 18.073], [2.865, 8.478, 17.056], [2.02, 6.931, 18.128], [4.54, 2.956, 15.108], [9.937, 5.132, 19.317], [8.302, 3.384, 21.916], [9.846, 1.776, 19.362], [1.937, 1.635, 21.641], [9.713, 5.131, 21.438], [8.462, 3.367, 19.651], [1.94, 8.636, 21.643], [4.463, 5.137, 21.454], [0.222, 10.416, 16.52], [9.668, 10.388, 23.39], [7.184, 1.632, 21.638], [4.477, 7.037, 15.399], [6.65, 9.919, 17.411], [7.604, 1.429, 15.142], [-0.18, 1.648, 16.168], [4.976, 9.101, 13.562], [6.227, 5.152, 16.974], [6.116, 0.304, 19.078], [-0.071, 7.037, 12.411], [9.108, 2.161, 17.441], [4.324, 1.338, 15.946], [1.992, 8.36, 14.173], [3.277, 10.597, 19.588], [6.057, 6.244, 19.389], [0.528, 9.917, 12.224], [7.189, 3.232, 15.035], [2.85, 0.338, 15.627], [6.094, 6.364, 15.537], [9.515, 9.105, 16.157], [9.854, 5.957, 16.069], [6.362, 0.926, 14.011], [5.87, 10.315, 12.732], [3.608, 1.832, 17.597], [3.18, 5.102, 17.748], [5.064, 10.114, 16.232], [8.04, 10.274, 15.947], [0.441, 8.531, 13.315]]}, "run_times": ["melt and quench of 2 cells with the learned potential PET-MAD, 64 runs (168 atoms): 2,103 to 5,665 s each on 4 vCPUs (AMD EPYC, Intel Xeon).", "r²SCAN relaxation, 126 runs (168 atoms): 106 to 608 s each on 16 vCPUs (AMD EPYC, Intel Xeon).", "HSE06 single point, 4 runs (168 atoms): 455 to 755 s each on 16 vCPUs (AMD EPYC)."]}